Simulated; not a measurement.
{"formula": "Ca2NiIr", "space_group": "R3m", "property": "magnetic ground state among collinear orders", "method": {"name": "r²SCAN+rVV10", "program": "dft", "known_error": "On metals of V to Ni other than oxides and halides in our tests, it told rightly whether a magnet has a net moment or is an antiferromagnet in 82 of 96, made strong magnets' net moments 14% too large on average, and gave moments to 13 of 22 that have no magnetic order. Its competing phases and elements may have used any of our builds. Put on one zero, their energies agreed within 0.13 meV per atom in nine of ten, but about one magnetic run in fifty ended in another state."}, "notes": ["The moments are spins alone, and a site's is that within a sphere whose radius is about 0.4 of its atom's shortest bond.", "The values with spin–orbit coupling rest on a further run, with no atom moved and the spins started along c. All the others leave it out.", "Plain r²SCAN's moments in the antiferromagnetic metals that we tested were about right where the measured ones are large, but 1 to 2 μB too high where those are about 2 μB or less. Plain r²SCAN also gives moments, small or large, to many metals that have no magnetic order."], "caution": "Some of these results are doubtful; see the notes after them.", "structure": {"cell": {"a": 4.081, "c": 22.028}, "sites": [["Ca", "3a", 0, 0, 0], ["Ca", "3a", 0, 0, 0.1667], ["Ni", "3a", 0, 0, 0.4165], ["Ir", "3a", 0, 0, 0.7502]], "relaxed_in": "r²SCAN+rVV10", "starting_structure": "a calculated one from the Alexandria database"}, "values": {"magnetic_order": "antiferromagnetic", "kind_of_order_is_decided_in_this_method": false, "net_moment_μB_per_formula_unit": 0.0, "site_moments_μB": {"Ni": [0.25, -0.25], "Ir": [0.13, -0.13]}, "with_spin_orbit": {"sizes_of_spin_moments_μB": {"Ni": 0.22}}, "without_it_on_the_same_k_points": {"sizes_of_spin_moments_μB": {"Ni": 0.26}}, "list_of_orders": [{"order": "the ground state's order (spins opposed in all of the Ni–Ni pairs at 7.69 Å)", "energy_meV_per_magnetic_atom": -0.3}, {"order": "spins opposed in half of the Ni–Ni pairs at 7.69 Å", "energy_meV_per_magnetic_atom": -0.3}, {"order": "parallel spins", "energy_meV_per_magnetic_atom": 0}, {"order": "no moments", "energy_meV_per_magnetic_atom": 5.7}]}, "ground_state": {"method": "r²SCAN+rVV10", "program": "dft", "energy_above_hull_meV_per_atom": 96}, "notes_on_the_results": {"notes": ["By their coarse meshes of k-points, the list's energies can be several meV off.", "The magnetic order is undecided, since the lowest states are too close to rank with confidence. One of them has a net moment of 0.3 μB per formula unit, and the values are for another. Spins are parallel out to 7.07 Å, and opposed in all of the Ir–Ni pairs at 7.35 Å and in all at 7.70 Å. The spins form alternating (001) layers, 7.3 Å apart. DFT often gives a metal weak moments that the real one lacks, so this one's may not be real.", "This is the lowest state found from seven collinear starts. The list's distances and energies, per Ni or Ir atom, are from rougher runs with fewer k-points, on the structure relaxed from parallel spins. With the two compared states relaxed and with the full k-points, this state lies 0.4 meV per Ni or Ir atom below parallel spins."]}}